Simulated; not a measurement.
{"formula": "V2MoTe6", "space_group": "C2/m", "property": "one free layer's structure and bands, and the energy to peel it off the crystal", "method": {"name": "r²SCAN+rVV10", "program": "dft", "known_error": "Layers with moments or a Hubbard U are all but untested against measurement, and in our tests of r²SCAN+rVV10 on others its exfoliation energies lay within the wide scatter of measurements for three crystals and 35% under the one measurement for a fourth, and of gapless layers only graphene has been compared, whose work function it put 0.3 eV too low."}, "notes": ["Energies are for each Å² that the layer has in the crystal.", "The layer's values leave out spin–orbit coupling.", "The free layer keeps the order of spins that it has within the crystal, and no other was tried.", "r²SCAN can give a metal moments that the real one lacks, so the layer's may be false, and so may the bands that it has with them.", "The crystal's spins or orbitals distort it. The bulk structure given here averages that out, but the layer keeps it, and its strain and contacts are counted from the distorted crystal.", "The shortest contact between the crystal's layers is Te–Te.", "The layer was relaxed with about 14 Å of vacuum between its images, keeping its symmetry, and wasn't tested for distortions or unstable vibrations. Its cell is converged to about 0.3% by its stress, with any steps made between relaxations in fixed cells.", "The space group and the ground state are the bulk crystal's, as are the sizes of the errors in the later notes, though their warnings about the method hold for the layer too.", "The remaining notes are on the crystal's structure and ground state.", "A non-collinear magnetic order, of which none was calculated, may be lower.", "r²SCAN+rVV10 can give a metal moments that are too large, or that the real one lacks, and can choose the wrong order."], "caution": "The crystal's structure or ground state is in some doubt; see the notes after the results.", "values": {"exfoliation_energy_meV_per_Å2": 24.0, "exfoliation_energy_meV_per_atom": 94, "layer_band_gap_eV": 0.0, "layer_states_at_fermi_level_per_eV_per_atom": 0.44, "layer_work_function_eV": 5.0, "layer_magnetic_order": "antiferromagnetic", "layer_thickness_between_outermost_nuclei_Å": 3.67, "layer_strain_when_freed_percent": {"least": -2.8, "greatest": -1.8}, "layer_spacing_in_the_crystal_Å": 6.56, "shortest_contact_between_layers_Å": 3.65}, "structure": {"free_layer": {"layer_group_in_its_standard_setting": "p-1", "cell": {"a": 7.197, "b": 9.509, "gamma": 100.66}, "columns": ["element", "x", "y", "height_Å", "moment_within_its_sphere_μB"], "atoms": [["V", 0.1738, 0.6911, -0.03, 1.42], ["V", 0.6738, 0.6911, -0.03, -1.42], ["V", 0.3262, 0.3089, 0.03, -1.42], ["V", 0.8262, 0.3089, 0.03, 1.42], ["Mo", 0.0, 0.0, 0.0, -1.24], ["Mo", 0.5, 0.0, 0.0, 1.24], ["Te", 0.4431, 0.7801, -1.836, 0.0], ["Te", 0.9431, 0.7801, -1.836, 0.0], ["Te", 0.2758, 0.1113, -1.831, 0.07], ["Te", 0.7758, 0.1113, -1.831, -0.07], ["Te", 0.1075, 0.4454, -1.584, -0.01], ["Te", 0.6075, 0.4454, -1.584, 0.01], ["Te", 0.3925, 0.5546, 1.584, 0.01], ["Te", 0.8925, 0.5546, 1.584, -0.01], ["Te", 0.2242, 0.8887, 1.831, -0.07], ["Te", 0.7242, 0.8887, 1.831, 0.07], ["Te", 0.0569, 0.2199, 1.836, 0.0], ["Te", 0.5569, 0.2199, 1.836, 0.0]], "relaxed_in": "r²SCAN+rVV10"}, "bulk_crystal": {"cell": {"a": 14.607, "b": 3.665, "c": 9.171, "beta": 109.63}, "sites": [["V", "4i", 0.3556, 0, 0.6993], ["Mo", "2a", 0, 0, 0], ["Te", "4i", 0.0116, 0, 0.307], ["Te", "4i", 0.2931, 0, 0.3775], ["Te", "4i", 0.3546, 0, 0.9818]], "relaxed_in": "r²SCAN+rVV10", "starting_structure": "a calculated one from the Open Quantum Materials Database"}}, "ground_state": {"method": "r²SCAN+rVV10", "program": "dft", "energy_above_hull_meV_per_atom": 117, "magnetic_order": "antiferromagnetic"}, "notes_on_the_results": {"notes": ["The cell given is the layer's magnetic one, with 2 times the area of its chemical cell.", "The remaining notes are on the crystal's structure and ground state.", "In its magnetic order, a distortion strains the crystal by up to 0.9% and shifts atoms by up to 0.03 Å, which is averaged out in the structure that is given."]}, "run_times": {"this_property": ["r²SCAN+rVV10 single point, 12 runs (18 atoms, spin-polarised): from 36 s (48 k-points, cell with vacuum) to 3.4 min (480 k-points) on 16 vCPUs (AMD EPYC), summing to 24 min.", "r²SCAN+rVV10 relaxation in a fixed cell, 6 runs (18 atoms, 48 k-points, spin-polarised, cell with vacuum): from 43 s (4 steps) to 93 s (9 steps) on 16 vCPUs (AMD EPYC), summing to 6.3 min.", "r²SCAN+rVV10 single point with band energies (18 atoms, 48 k-points, bands at 127 k-points, spin-polarised, cell with vacuum): 2.7 min on 16 vCPUs (AMD EPYC).", "Together these used 8.7 vCPU-hours."]}}